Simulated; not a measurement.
{"formula": "Na3AmV2O8", "space_group": "P2_1/c", "property": "orbital make-up of the electronic states", "method": {"name": "r²SCAN, with Löwdin's projections of the states", "program": "our DFT code", "known_error": "In our tests on 61 crystals, our DFT code and VASP agreed within 0.05 eV on a centre and 1 point on a share nine times in ten, but another choice of orbitals often changes a share by 10 to 60% of itself, and typically moves a centre by 0.1 eV, or by 0.3 for an early metal's d and 0.7 for a metal's p."}, "notes": ["Our DFT code projects the states on free atoms' orbitals, made orthogonal by Löwdin's method, and our own script averages over energy, so counts and shares are approximate.", "A shell's centre is the mean energy of the middle 80% of its filled states, over all its element's atoms, and its marks are the means around their 10% and 90% points. Its count includes its share of the bonds, so a formally empty shell has one too.", "What a shell has below the lowest energy that is counted, as in the 2s bands of N, O and F, is left out, so its count can be short.", "Energies are from the valence-band top, and states are counted down to −12 eV. A shell may have gaps between its marks, so its centre is a mean and needn't be a level. Weight in a distant band can pull a mark far out, and the centre too.", "In reality the 5f states of Am are much changed by spin–orbit coupling and by correlation, which are left out, so their figures are only a rough guide.", "The shares of the highest filled and the lowest empty state are means over any states that are degenerate with them. Those within 0.3 eV can differ, since a flatter band nearby can outweigh that state.", "The rest of the states lies in shells that aren't named, such as most elements' outer s, or in no orbital, as between the atoms. Most metals' empty p shells aren't projected on, so their neighbours' counts and shares take in part of that weight.", "The d shell of Am is wide enough to take in part of the neighbours' states, so its weight in the filled states can be too high.", "The remaining notes are on the crystal's structure and ground state.", "The crystal lies 9 meV per atom above another structure of this formula, one built by analogy with a form of Na₃NdV₂O₈, in space group Cc.", "Nearly all the compounds of Am from which the hull is built are copies of like elements' compounds, so a missing competing phase is likelier than usual.", "A partly filled 5f shell has several states in r²SCAN, and a calculation can end in one that is up to 0.1 eV per atom above the lowest, with another gap and another ranking of the magnetic orders. In our tests against measurement, r²SCAN bound trivalent americium too weakly, by about 0.8 eV for each Am atom, and tetravalent by 0.4. So it can make americium divalent where it really isn't.", "The ground state's moments on americium are the spins alone, without the orbital moments that spin–orbit coupling brings. In trivalent americium, the usual kind, the orbital moment cancels the spin, so americium may really have no moment.", "r²SCAN puts the filled 5f levels of americium too high and the empty ones too low, so the real gap may be much wider than r²SCAN's, as it was by 1.5 to 2 eV in our tests of three dioxides.", "The ground state's band edges weren't searched for again with spin–orbit coupling, so its gap with that may be too wide. The ground state's two gaps alone don't show whether spin–orbit coupling has inverted the bands.", "With spin–orbit coupling a gap in r²SCAN is usually too narrow, unless the bands are inverted, so it needn't be nearer the real one than the gap without.", "r²SCAN can choose the wrong magnetic order, or give one to a crystal that really has none."], "values": {"filled_shells": {"Am 6d": {"electrons_per_atom": 1.2, "centre_eV": -4.68, "lower_mark_eV": -5.4, "upper_mark_eV": -3.1}, "Am 5f": {"electrons_per_atom": 6.2, "centre_eV": -0.6, "lower_mark_eV": -2.6, "upper_mark_eV": 0.0}, "V 3d": {"electrons_per_atom": 3.0, "centre_eV": -4.93, "lower_mark_eV": -5.4, "upper_mark_eV": -3.9}, "O 2p": {"electrons_per_atom": 4.9, "centre_eV": -3.87, "lower_mark_eV": -5.3, "upper_mark_eV": -2.5}}, "shares_within_0.3_eV_of_the_valence_band_top_percent": {"Am 5f": 84, "O 2p": 10, "V 3d": 4, "the rest": 2}, "shares_within_0.3_eV_of_the_conduction_band_bottom_percent": {"Am 5f": 82, "O 2p": 9, "V 3d": 6, "the rest": 2}, "shares_of_the_highest_filled_state_percent": {"Am 5f": 85, "O 2p": 10, "V 3d": 2, "the rest": 2}, "shares_of_the_lowest_empty_state_percent": {"Am 5f": 83, "O 2p": 8, "V 3d": 7, "the rest": 3}}, "structure": {"cell": {"a": 5.513, "b": 9.985, "c": 8.915, "beta": 126.94}, "sites": [["Na", "2a", 0, 0, 0], ["Na", "4e", 0.3106, 0.1409, 0.805], ["Am", "2d", 0.5, 0, 0.5], ["V", "4e", 0.2001, 0.6805, 0.2145], ["O", "4e", 0.1387, 0.1309, 0.4893], ["O", "4e", 0.1821, 0.6493, 0.749], ["O", "4e", 0.2455, 0.5938, 0.3902], ["O", "4e", 0.4979, 0.6435, 0.2055]], "relaxed_in": "r²SCAN", "starting_structure": "a guess, made by putting other elements into another crystal's structure, with its cell estimated from like compounds, by learned potentials and a fit to DFT's volumes"}, "ground_state": {"method": "r²SCAN", "program": "our DFT code", "energy_above_hull_meV_per_atom": 9, "magnetic_order": "antiferromagnetic"}, "run_times": {"this_property": ["Our DFT code, r²SCAN single point with density of states (56 atoms, 48 k-points, 294-point k-mesh for the density of states, spin-polarised): 10 min on 16 vCPUs (Intel Xeon)."]}}